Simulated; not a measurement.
{"fragment": "CHCHCCHCH", "formula": "C5H4", "face": "Mo(110)", "about": "Part of a network of reactions for the thermal atomic layer deposition of Mo on itself. The slab was cut from the crystal at rev-vdW-DF2's lattice (a = 3.149 Å), and is 6.7 Å thick, with its lowest 50% of atoms held. In rev-vdW-DF2's tests of this slab with Cl, CO and an adatom, a finer k-mesh than the energies' moved an energy of adsorption by up to 0.03 eV (1.5%), a wider cell (where the site was the same) by 0.02 eV (0.8%), and more held layers by 0.02 eV (0.9%), where the percentages are of those energies' mean size. ", "method": "Plane-wave PAW DFT. rev-vdW-DF2 made the structures and vibrations, from starts that learned potentials proposed, and r²SCAN+rVV10, optB88-vdW and RPBE are single points on those structures. optB88-vdW is close kin to rev-vdW-DF2, so their agreement shows little, and RPBE has no dispersion, so it binds large fragments too weakly. A star marks what is adsorbed. Each fragment is alone in its cell on a clean face, where a film that grows is crowded and rough. Energies are electronic, with no zero-point energy unless they say so. The slab is Mo64, with its lowest 32 atoms held, in a cell of 1.12 nm² by 22.5 Å, with a dipole correction. Its k-mesh is 2×2 shifted for structures and 3×3 for energies, which are extrapolated from a Gaussian smearing of 0.2 eV. Each energy had a search for lower electronic states. rev-vdW-DF2's also tested for a magnet, and the other methods have spin only where it found one. Free molecules and solids were relaxed in rev-vdW-DF2 too, in cells and meshes of their own, and each method has one cutoff for them and the slab. Atoms count as bonded within 1.22 times the sum of their covalent radii plus 0.1 Å, and hollows of different stacking aren't told apart. Wavenumbers are with the slab held still, so by the reduced mass the stretch of a bond to one of its atoms is too low, by up to about half where that atom is much the lighter.", "search": "The learned potential PET-MAD relaxed 112 starts, which were made by docking it at random sites. It then tried 96 changes to the lowest. Another learned potential relaxed 144 more starts. DFT relaxed 5 of the proposed structures.", "known_errors": ["Against 9 binding energies of H, O and small molecules on Ru, Rh and Ir, derived from measurements, the mean absolute error was 0.33 eV (29% of the mean size) in rev-vdW-DF2, 0.49 (43%) in r²SCAN+rVV10, 0.33 (29%) in optB88-vdW and 0.29 (25%) in RPBE. In rev-vdW-DF2, all of them were too strong. RPBE's error is mostly that of NH₃ and two alkanes, which it binds too weakly or not at all. In rev-vdW-DF2, 7 differences between them of over 0.2 eV (0.61 on average) were 25% off, and 100% had the right sign. So rev-vdW-DF2 missed our pass mark (0.2 eV and 25%, with differences under 50% off and 85% right in sign). Trends between faces are barely tested. No measured case had a halogen, a precursor or a large ligand, or was on Mo or a compound.", "A random 75 early fragments were searched again, about three times as hard and from another seed. In rev-vdW-DF2 that found a state over 0.1 eV lower (3% of a mean formation energy) in 6 of them, by at most 0.8 eV. The larger ones among them had had about 50 to 65 starts on PET-MAD, where later ones have 112."], "first_starts_that_became_something_else_on_PET-MAD": {"CHCHCCCH* + H*": 6, "cyclo[CCHCHCHCH]*": 5, "cyclo[C(CHCH)CHCH]*": 3}, "formation_energy_eV": {"reaction": "5 CH4(g) → CHCHCCHCH* + 8 H2(g)", "rev-vdW-DF2": 3.24, "r²SCAN+rVV10": 3.7, "optB88-vdW": 3.36, "RPBE": 5.07, "range": "1.83 eV, 48% of their mean size (0.46 eV without RPBE)", "signs": "agree"}, "in_rev-vdW-DF2": {"bonded": "C to 3 Mo (×3); C to 1 Mo (×2)", "bonds_to_the_slab_Å": {"C1–Mo(s)": [2.16, 2.27, 2.36], "C3–Mo(s)": [2.25], "C5–Mo(s)": [2.17, 2.36, 2.53], "C6–Mo(s)": [2.3], "C8–Mo(s)": [2.15, 2.25, 2.56]}, "own_bonds_Å": {"C1–H2": 1.13, "C1–C3": 1.45, "C3–H4": 1.1, "C3–C5": 1.45, "C5–C6": 1.45, "C6–H7": 1.1, "C6–C8": 1.44, "C8–H9": 1.12}, "bader_charge_e": -1.92, "bader_charges_e": {"C1": -0.63, "H2": -0.01, "C3": -0.14, "H4": 0.04, "C5": -0.48, "C6": -0.14, "H7": 0.03, "C8": -0.59, "H9": 0.0}, "work_function_eV": {"clean": 4.84, "with_it": 4.53}, "d_band_centre_of_the_bonded_atoms_when_clean_eV": -0.21, "largest_move_of_a_slab_atom_Å": 0.13, "wavenumbers_cm-1": "137 252 293 323 352 377 407 417 455 521 572 678 693 806 835 948 1026 1122 1128 1147 1171 1298 1312 2634 2796 2964 2973", "poses_and_their_eV_above_it_on_the_structures_mesh": [["C to 3 Mo (×3); C to 1 Mo (×2)", 0.0], ["C to 3 Mo (×2); H to 1 Mo (×2); C to 1 Mo (×2); C to 2 Mo", 0.02], ["C to 3 Mo (×3); C to 1 Mo; C to 2 Mo", 0.15], ["C to 3 Mo (×5)", 0.15], ["C to 3 Mo (×4); C to 1 Mo", 0.21]], "structure_Å": "C1 0.00 0.00 1.58; H2 -0.87 0.48 2.12; C3 1.26 0.38 2.18; H4 1.26 1.06 3.05; C5 2.52 -0.11 1.65; C6 3.78 0.36 2.19; H7 3.77 1.03 3.07; C8 5.04 -0.07 1.64; H9 5.92 0.26 2.24; Mo(s) 1.27 1.10 0.05; Mo(s) -0.41 -1.52 0.10; Mo(s) -1.46 1.07 0.06; Mo(s) 2.35 -1.58 0.07; Mo(s) 4.02 1.11 0.02; Mo(s) 5.04 -1.57 0.09; Mo(s) 6.76 0.99 0.06"}, "run_times": ["a search for a fragment's poses with the learned potential PET-MAD (73 atoms): 310 s on 16 vCPUs (AMD EPYC).", "relaxations with a learned potential, and not DFT (73 atoms): 21 s on one shared H100.", "rev-vdW-DF2 relaxation of a slab, 6 runs (64 to 73 atoms): 29 to 94 s each on 16 vCPUs (AMD EPYC).", "rev-vdW-DF2 single point on a slab, with a search for lower electronic states, 4 runs (64 to 73 atoms): 19 to 264 s each on 16 vCPUs (AMD EPYC).", "r²SCAN+rVV10 single point on a slab, with a search for lower electronic states, 2 runs (64 to 73 atoms): 119 to 123 s each on 16 vCPUs (AMD EPYC).", "optB88-vdW single point on a slab, with a search for lower electronic states, 2 runs (64 to 73 atoms): 37 to 42 s each on 16 vCPUs (AMD EPYC).", "RPBE single point on a slab, with a search for lower electronic states, 2 runs (64 to 73 atoms): 32 to 49 s each on 16 vCPUs (AMD EPYC).", "rev-vdW-DF2 force constants of an adsorbate by finite differences in the DFT code, 2 runs (73 atoms): 374 to 404 s each on 16 vCPUs (AMD EPYC)."]}